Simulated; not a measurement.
{"formula": "Ba2SiO4", "space_group": "P2_1/m", "property": "refractive index and optical absorption", "method": {"name": "r²SCAN by independent particles, moved to HSE06's gap, without excitons, local fields, phonons or spin–orbit coupling", "program": "dft", "known_error": "In our tests on 54 crystals with direct gaps over 1.2 eV, it missed the refractive index measured below the gap by 3% on average, while Abbe numbers were about a quarter too high, and absorption near the edge was often only half the measured."}, "notes": ["The onsets share the error of HSE06's gap. In our tests on 19 crystals other than halides to which it gave over 6 eV, HSE06 missed the measured gap, mostly an edge of absorption, by 0.65 eV on average, and was usually too narrow.", "The remaining notes are on the crystal's structure and ground state.", "The gap in r²SCAN is typically 20 to 30% too narrow, by our tests."], "caution": "The crystal's structure or ground state is in some doubt; see the notes after the results.", "values": {"refractive_index_at_long_wavelengths": 1.74, "electronic_permittivity": 3.02, "refractive_index_at_589_nm": 1.76, "refractive_index_at_589_nm_by_polarisation": {"along b": 1.75, "at 52° from c": 1.75, "at 37° from a": 1.77}, "birefringence_at_long_wavelengths": 0.024, "birefringence_at_589_nm": 0.025, "abbe_number": 51, "onset_of_direct_absorption_at_1_per_μm_eV": 6.53, "onset_above_band_gap_eV": 0.41, "onset_of_direct_absorption_at_10_per_μm_eV": 6.91, "direct_absorption_at_589_nm_per_μm": 0, "efficiency_of_an_ideal_solar_cell_0.5_μm_thick_by_direct_absorption_percent": 0.0}, "measured": ["Measured on Ba2SiO4 (Pnma): refractive index 1.81 (at 589 nm, least principal value, immersion).", "Measured on Ba2SiO4 (Pnma): refractive index 1.83 (at 589 nm, greatest principal value).", "Measured on Ba2SiO4 (Pnma): refractive index 1.83 (at 589 nm, greatest principal value, immersion).", "Measured on Ba2SiO4 (Pnma): refractive index 1.81 (at 589 nm, least principal value)."], "structure": {"cell": {"a": 5.804, "b": 5.738, "c": 7.736, "beta": 105.3}, "sites": [["Ba", "2e", 0.2107, 0.25, 0.0234], ["Ba", "2e", 0.2763, 0.25, 0.5464], ["Si", "2e", 0.7784, 0.25, 0.2194], ["O", "2e", 0.5723, 0.25, 0.3294], ["O", "2e", 0.6633, 0.25, 1.002], ["O", "4f", 0.0479, 0.522, 0.7272]], "relaxed_in": "r²SCAN", "starting_structure": "a calculated one from the Open Quantum Materials Database"}, "ground_state": {"method": "r²SCAN", "program": "dft", "energy_above_hull_meV_per_atom": 74, "magnetic_order": "none"}, "notes_on_the_results": {"notes": ["Every transition is moved up by 0.93 eV, which makes the least direct gap 6.16 eV, as in HSE06. The band gap in HSE06 is 6.13 eV, and without phonons nothing is absorbed between the two.", "The transition across r²SCAN's least direct gap, at Γ, is weak: its Kane energy 2|p|²/m is 0.27 eV, as a mean over polarisations. The first transition at that point whose mean Kane energy is 1 eV or more lies 0.71 eV higher.", "Direct absorption that is under 1 per μm, but can still matter in a thick piece, begins at the least direct gap of 6.16 eV.", "Some polarisation reaches 1 per μm at 6.37 eV, and at 6.59 eV all of them do, a spread of 0.22 eV. The first polarisation lies along b and the last at 25° from c, 90° apart.", "Up to 13 eV, the mean ε₂, smoothed, has peaks of 3.6 at 8.7 eV and 3.6 at 9.8 eV.", "The remaining notes are on the crystal's structure and ground state.", "The crystal lies 74 meV per atom above another structure of this formula, one from the Materials Project in space group Pnma."]}, "run_times": {"this_property": ["HSE06 single point with band energies (14 atoms, 24 k-points, bands at 6 k-points): 19 s on 16 vCPUs (AMD EPYC).", "r²SCAN single point with independent-particle optics, 2 runs (14 atoms, 72 k-points): 20 s (1 k-point for the optics, 51 empty bands) and 14 min (70 empty bands) on 4 vCPUs (AMD EPYC).", "Together these used 61 vCPU-minutes."]}}